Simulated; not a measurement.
{"formula": "La3BO3N2", "space_group": "Pnma", "property": "Bader charges", "method": {"name": "r²SCAN, with Bader's analysis of the density", "program": "our DFT code", "known_error": "In our tests on over 100 crystals, our DFT code's and VASP's mean charges of an element differed by 0.01 e in the median, and by about 0.3 e at most, in perchlorates, where our DFT code's match a calculation with all the electrons."}, "notes": ["Sites are numbered by element in the order of the structure's list, and are given only where an element's atoms differ by 0.05 e or more.", "A Bader charge is not an oxidation state: in a salt it's usually smaller, and in an alloy it also counts how the atoms share the space.", "Our own script averages the atoms' charges, and gives any maximum of the density on a bond between two like atoms of a non-metal or metalloid to those atoms.", "The remaining notes are on the crystal's structure and ground state.", "The gap in r²SCAN is typically 20 to 30% too narrow, by our tests."], "structure": {"cell": {"a": 12.721, "b": 3.706, "c": 11.029}, "sites": [["La", "4c", 0.1146, 0.25, 0.1101], ["La", "4c", 0.1275, 0.25, 0.7253], ["La", "4c", 0.3844, 0.25, 0.9172], ["B", "4c", 0.2902, 0.25, 0.4181], ["O", "4c", 0.4032, 0.25, 0.4211], ["O", "4c", 0.4464, 0.25, 0.7102], ["O", "4c", 0.4668, 0.25, 0.1102], ["N", "4c", 0.2329, 0.25, 0.5319], ["N", "4c", 0.2384, 0.25, 0.3002]], "relaxed_in": "r²SCAN", "starting_structure": "a calculated one from the Materials Project"}, "values": {"mean_charges_e": {"La": 2.05, "B": 2.2, "O": -1.43, "N": -2.02}, "charges_of_unlike_sites_e": {"La1": 2.09, "La2": 2.05, "La3": 2.0, "O1": -1.56, "O2": -1.34, "O3": -1.39}, "mean_basin_volumes_Å3": {"La": 18.3, "B": 2.2, "O": 13.8, "N": 15.7}}, "ground_state": {"method": "r²SCAN", "program": "our DFT code", "energy_above_hull_meV_per_atom": 7, "magnetic_order": "none"}, "run_times": {"this_property": ["Our DFT code, r²SCAN single point with Bader charges (36 atoms, 84 k-points): 22 s on 16 vCPUs (AMD EPYC)."]}}